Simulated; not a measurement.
{"formula": "Sn4Se3S", "space_group": "Pm", "property": "relaxed structure and formation energy", "method": {"name": "r²SCAN+rVV10", "program": "dft", "known_error": "On layered crystals in our tests, it missed measured formation enthalpies by 0.08 eV per atom and volumes by 1.9% on average. Its competing phases and elements may have used any of our builds. Put on one zero, their energies agreed within 0.13 meV per atom in nine of ten, but about one magnetic run in fifty ended in another state."}, "notes": ["A learned potential took the relaxation's first steps, and DFT finished it. No distortion of lower symmetry was looked for, except any that an order of spins or orbitals brings, so the crystal may be unstable against one.", "The values with spin–orbit coupling rest on a further run, with no atom moved. All the others leave it out.", "The hull is built from a list of measured and predicted phases of these elements, in the same method. Most of those were relaxed by a learned potential and then loosely by DFT, which in a few left the potential's cell as it was.", "A label such as Sn1 counts that element's sites, in the structure's order.", "The formation energy is relative to grey Sn, trigonal Se and orthorhombic S₈.", "Our list of phases has no other structure of this formula, so none was compared."], "caution": "Some of these results are doubtful; see the notes after them.", "values": {"formation_energy_eV_per_atom": -0.486, "energy_above_hull_meV_per_atom": 3, "cohesive_energy_eV_per_atom": 3.62, "band_gap_eV": 0.83, "gap_is_direct": false, "least_direct_gap_eV": 1.16, "density_g_per_cm3": 5.81, "volume_Å3_per_atom": 26.55, "magnetic_order": "none", "formation_energy_with_spin_orbit_eV_per_atom": -0.476, "band_gap_with_spin_orbit_eV": 0.8, "least_direct_gap_with_spin_orbit_eV": 1.11, "dimensions_of_bonding": 2, "is_polar": true, "nearest_neighbours_Å": {"Sn–S": 2.62, "Sn–Se": 2.75}, "neighbours": {"Sn1": "2 S at 2.67 Å, 2 Se at 2.76 and 3.35 Å and 2 Sn at 3.51 Å [SnS₂Se₂, all to one side, with angles of 80, 90, 100 and 164°]", "Sn2": "6 Se (3 at 2.76 to 2.78 and 3 at 3.43 to 3.47 Å) [SnSe₃ trigonal pyramid]", "Sn3": "1 S at 2.62 Å and 4 Se (2 at 2.76 and 2 at 3.40 Å) [SnSSe₂ trigonal pyramid; 1 more Se at 3.56 Å]", "Sn4": "5 Se (1 at 2.75, 2 at 2.76 and 2 at 3.42 Å) and 2 Sn at 3.51 Å", "Se1 and Se2": "6 Sn (3 at 2.76 to 2.78 and 3 at 3.35 to 3.47 Å)", "Se3": "5 Sn (1 at 2.75, 2 at 2.76 and 2 at 3.43 Å)", "S": "3 Sn (1 at 2.62 and 2 at 2.67 Å)"}, "lowest_mixture_of_other_formulas": [{"formula": "SnSe", "space_group": "Pnma", "share_of_atoms": 0.75, "formation_energy_eV_per_atom": -0.478, "structure_is_from": "the Materials Project"}, {"formula": "SnS", "space_group": "Pnma", "share_of_atoms": 0.25, "formation_energy_eV_per_atom": -0.522, "structure_is_from": "the Materials Project"}], "energy_above_that_mixture_meV_per_atom": 3}, "measured": ["Measured on Sn4Se3S (alloy, Pnma): band gap 0.99 eV (77 K).", "Measured on Sn4Se3S (alloy, Pnma): band gap 0.94 eV (300 K)."], "structure": {"cell": {"a": 4.559, "b": 4.079, "c": 11.425, "beta": 90.15}, "sites": [["Sn", "1a", 0, 0, 0], ["Sn", "1a", 0.2405, 0, 0.502], ["Sn", "1b", 0.4662, 0.5, 0.2595], ["Sn", "1b", 0.7451, 0.5, 0.7711], ["Se", "1a", 0.3438, 0, 0.7416], ["Se", "1a", 0.8715, 0, 0.2362], ["Se", "1b", 0.8398, 0.5, 0.5332], ["S", "1b", 0.3674, 0.5, 0.0335]], "relaxed_in": "r²SCAN+rVV10", "before_relaxation": {"source": "a calculated one from the Open Quantum Materials Database", "space_group": "Pm", "cell": {"a": 4.546, "b": 4.154, "c": 11.646, "beta": 90.19}, "sites": [["Sn", "1a", 0, 0, 0], ["Sn", "1a", 0.2445, 0, 0.5003], ["Sn", "1b", 0.4655, 0.5, 0.2548], ["Sn", "1b", 0.7477, 0.5, 0.7644], ["Se", "1a", 0.3361, 0, 0.7386], ["Se", "1a", 0.8806, 0, 0.2351], ["Se", "1b", 0.8336, 0.5, 0.5281], ["S", "1b", 0.3739, 0.5, 0.0305]]}}, "notes_on_the_results": {"notes": ["Through its 2 to 6 Se and 0 to 2 S, each Sn shares edges with 2 to 8 Sn, and corners with 8 to 10 Sn (Sn–Se/S–Sn 62 to 165°).", "The strongest bonds, judged by their lengths, form layers, and the shortest contact between those is Sn–Se at 3.35 Å.", "The relaxed crystal is itself among the listed phases, one from OQMD.", "No moments survive from a start with parallel spins.", "The band gap is indirect, from a point near k = (0.46, 0, −0.17) to a point near k = (0, 0.34, 0.01). The least direct gap lies at a point near k = (0, 0.31, 0). Here k is in the reciprocal axes of the conventional cell.", "At its size, the gap in r²SCAN+rVV10 is typically 20 to 40% too narrow, by our tests, and can be under half the real one."]}, "run_times": {"relaxation_and_ground_state": ["The learned potential PET-MAD, first guess at the structure, which DFT may not use (8 atoms): 11 s on 4 vCPUs (AMD EPYC).", "r²SCAN+rVV10 single point, 2 runs (8 atoms): 12 s (60 k-points) and 19 s (50 k-points, spin-polarised) on 4 vCPUs (AMD EPYC).", "r²SCAN+rVV10 relaxation (8 atoms, 50 k-points, 9 steps): 29 s on 4 vCPUs (AMD EPYC).", "r²SCAN+rVV10 relaxation (8 atoms, 192 k-points, 9 steps): 28 s on 16 vCPUs (AMD EPYC).", "r²SCAN+rVV10 single point with band energies (8 atoms, 100 k-points, bands at 177 k-points): 13 s on 16 vCPUs (AMD EPYC).", "r²SCAN+rVV10 single point with band energies, 2 runs (8 atoms, 100 k-points): 17 s (bands at 26 k-points) and 23 s (bands at 40 k-points) on 4 vCPUs (AMD EPYC).", "r²SCAN+rVV10+SOC single point with band energies (8 atoms, 60 k-points, bands at 16 k-points): 15 s on 16 vCPUs (AMD EPYC).", "Together these used 22 vCPU-minutes."]}}